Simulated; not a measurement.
{"formula": "LaSb5O12", "space_group": "R-3m", "property": "point defect", "of": {"defect": "S on O's site", "site": ["O", "18h", 0.1316, 0.8684, 0.7167]}, "method": {"name": "HSE06 supercell at one k-point, with the atoms held where r²SCAN left them after a search in PBEsol, and corrected for its size", "program": "VASP 6.6.1, with our DFT code for the band gap and the permittivities, and pydefect 0.10.1 for the correction", "known_error": "This sort of defect wasn't checked systematically, but donors' levels deeper than 0.1 eV were 0.3 eV from measured ones on average, and anion vacancies' 0.5 eV."}, "notes": ["VASP then ran HSE06 on seven of the defect's structures and on the perfect cell, with the atoms held. Those are the states that were stable in r²SCAN or might become so, and the hybrid hasn't tested any other charge. The valence-band top is the perfect cell's highest level, moved by r²SCAN's step from its k-point to the true top, and the gap of 4.7 eV is HSE06's by our DFT code. These values leave out spin–orbit coupling, which hardly changes the ground state's gap.", "An electron that might trap itself beside it wasn't sought. Only the nearest neighbours are listed, so longer bonds may be left out.", "The remaining notes are on the crystal's structure and ground state.", "The gap in r²SCAN is typically 20 to 30% too narrow, by our tests."], "caution": "Some of these results are doubtful; see the notes after them.", "structure": {"cell": {"a": 7.306, "c": 16.551}, "sites": [["La", "3a", 0, 0, 0], ["Sb", "6c", 0, 0, 0.3476], ["Sb", "9d", 0.5, 0, 0.5], ["O", "18h", 0.1247, 0.8753, 0.1338], ["O", "18h", 0.1316, 0.8684, 0.7167]], "relaxed_in": "r²SCAN", "starting_structure": "a measured one from the Crystallography Open Database"}, "values": {"host_band_gap_eV": 4.7, "stable_charges": null, "transition_levels": [{"charges": "+4/0", "above_valence_band_eV": 1.34, "below_conduction_band_eV": 3.36}, {"charges": "0/-2", "above_valence_band_eV": null, "below_conduction_band_eV": null}]}, "ground_state": {"method": "r²SCAN", "program": "our DFT code", "energy_above_hull_meV_per_atom": 0, "magnetic_order": "none"}, "notes_on_the_results": {"notes": ["Charges from +4 to −2 were calculated, in a supercell of 72 atoms whose images lie 10.1 Å apart. There, at one mean-value k-point, away from Γ, VASP relaxed 24 defect structures with PBEsol, and then, with r²SCAN, the best at each charge that the defect held. A relaxation stops, often at its first step in the second functional, once it is predicted to gain under 4 meV more in the first or 8 meV in the second, and that gain is counted. One that runs out of steps may have up to 50 meV left. The size correction (after Kumagai and Oba) uses a static permittivity of 11.0 to 12.7 by axis. Of two sites it is on the one that is lowest at a charge of 0, by 0.14 eV in PBEsol. Its other charges were started only there, and on another site its levels may differ.", "The study in r²SCAN has these doubts. At a charge of −2, but for the move of the conduction-band bottom to HSE06's, electrons are bound hardly more deeply than in the perfect crystal, if at all, and may lie on the host. So that charge isn't counted. Whether a charge more negative than 0 is stable isn't known, since that turns on an energy that this method can't give. The hybrid ran only on its structures, so a level beside a charge of −2 isn't settled here either.", "As the Fermi level rises through the gap, the defect's charge seems to go from +4 to 0, then −2. (+4/0) lies 1.34 eV above the valence-band top and 3.36 eV below the conduction-band bottom. It takes more than one electron at once (negative U), and there the charge +3 lies 0.94 eV higher, +2 lies 0.31 eV higher and +1 lies 0.36 eV higher. (0/−2) isn't settled, and came out 4.28 eV above the valence-band top and 0.42 eV below the conduction-band bottom. It takes more than one electron at once (negative U), and there the charge −1 lies 0.24 eV higher.", "Counting from the valence-band top, the study from r²SCAN's energies, in the same gap, has (+4/0) at 1.27 eV; (0/−2) at 4.18 eV. Not all of that study's levels are settled.", "At a charge of 0, it has 2 Sb at 2.40 Å, 1 La at 2.85 Å and 3 O at 2.90 Å, where O had 2 Sb at 1.98 Å, 2 O at 2.63 Å and 1 La at 2.68 Å, and lies 0.4 Å off the site. At a charge of −2, it has 2 Sb at 2.34 to 2.58 Å and 1 O at 2.75 Å, where O had 2 Sb at 1.98 Å and 1 O at 2.63 Å, and lies 0.6 Å off the site. At a charge of +4, it has 2 O at 1.58 Å, where O had 2 Sb at 1.98 Å (of which 2 Sb are now 2.68 to 2.94 Å away), and lies 1.0 Å off the site, and one Sb atom has moved 1.4 Å away from the defect's site.", "At a charge of +2, HSE06 leaves a force of 0.8 eV/Å, net of any in the perfect cell, on an atom of a localised state that misses being stable by 0.31 eV, so that state might gain up to some tenths of an eV by relaxing.", "HSE06 often makes so wide a gap too narrow, by a few tenths of an eV or, in the widest, by over 2 eV, so levels may lie further from one edge or both than is given, and one just inside the true gap may be missed."]}, "run_times": {"this_property": ["Our DFT code, r²SCAN single point (18 atoms, 50 k-points): 13 s on 4 vCPUs (Intel Xeon).", "Our DFT code, HSE06 single point with band energies (18 atoms, 3×3×3 k-mesh, bands at 5 k-points): 63 s on 16 vCPUs (AMD EPYC).", "Our DFT code, r²SCAN single point with band energies (18 atoms, 80 k-points, bands at 4 k-points): 18 s on 4 vCPUs (Intel Xeon).", "Our DFT code, r²SCAN DFPT Γ-point phonons, permittivity and Born charges with their ground state (18 atoms, 50 k-points, further k-points of its own for the field's response): 37 s on 16 vCPUs (AMD EPYC).", "pydefect, finite-size charge corrections, 34 runs: 2 to 3 s each on 4 vCPUs (AMD EPYC), summing to 81 s.", "Its runs, timed or not, include those on the perfect crystal, and the semilocal search for the defect's structures."]}}